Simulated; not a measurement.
{"formula": "RhAs2", "space_group": "P2_1/c", "property": "self-trapping of a carrier as a small polaron", "of": {"carrier": "electron"}, "method": {"name": "r²SCAN supercell at one k-point, searched from several distortions in PBEsol, with the carrier's self-interaction avoided by taking its energy from an orbital of the distorted, neutral cell and its forces from a run with a twentieth of it", "program": "VASP 6.6.1, with our DFT code for the permittivities", "known_error": "In 34 cases in oxides and halides, of which only three were free holes, it agreed with measurement on whether a carrier traps itself."}, "notes": ["A starting distortion around a single atom was calculated for Rh, and for no other element."], "caution": "The crystal's structure or ground state is in some doubt; see the notes after the results.", "values": {"trapping_energy_eV": 0.0}, "structure": {"cell": {"a": 6.092, "b": 6.106, "c": 6.178, "beta": 114.17}, "sites": [["Rh", "4e", 0.2278, 0.0009, 0.2114], ["As", "4e", 0.1614, 0.1291, 0.8182], ["As", "4e", 0.3434, 0.6274, 0.1311]], "relaxed_in": "r²SCAN", "starting_structure": "a calculated one from the Materials Project"}, "ground_state": {"method": "r²SCAN", "program": "our DFT code", "energy_above_hull_meV_per_atom": 0, "magnetic_order": "none"}, "notes_on_the_results": {"notes": ["The supercell has 72 atoms, and its images lie 11.3 Å apart. In that cell, at one mean-value k-point, away from Γ, VASP relaxed three starting distortions with PBEsol, in which none bound the electron, and then the likeliest of them with r²SCAN. In r²SCAN, at that k-point, the undistorted cell's lowest empty orbital is 69% on Rh and 31% on As, counting only what lies within spheres about the atoms, which would miss much of it if it is s-like.", "No self-trapped electron was found. From the likeliest starting structure it spread too far to count as localised in both functionals, even when the forces that it exerts on the atoms were artificially increased. So the trapping energy is given as 0. A large polaron, wider than the cell, isn't ruled out.", "The remaining notes are on the crystal's structure and ground state.", "An estimate puts this formula's other structure higher. It rests on a stored DFT result in ABINIT's r²SCAN, shifted by a fit to the scale of our DFT code's r²SCAN. Only the shift depends on a structure that a learned potential relaxed.", "In r²SCAN, a gap as narrow as this crystal's is often half the real one, or less."]}, "run_times": {"this_property": ["Our DFT code, r²SCAN single point (12 atoms, 48 k-points): 6 s on 4 vCPUs (AMD EPYC).", "Our DFT code, r²SCAN DFPT permittivity and Born charges with their ground state (12 atoms, 40 k-points): 3.3 min on 16 vCPUs (AMD EPYC).", "Our DFT code, r²SCAN DFPT Γ-point phonons with their ground state (12 atoms, 40 k-points): 11 min on 16 vCPUs (AMD EPYC)."]}}